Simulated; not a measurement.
{"formula": "Nb2RuIr5", "space_group": "Pbam", "property": "Mössbauer parameters", "of": {"nucleus": "99Ru"}, "method": {"name": "r²SCAN", "program": "dft", "known_error": "In our tests its isomer shifts missed 11 measured ones by 0.06 mm/s on average, of a range of 1.9."}, "notes": ["The parameters are for atoms at rest. Velocities are for the γ ray of 89.4 keV. The coupling is eQVzz, for the excited level's tabulated quadrupole moment Q of +231 mb (Stone, IAEA, INDC(NDS)-0833, 2021).", "The isomer shift is against Ru metal, from the density at the nucleus by a straight line that is fitted to the measured shifts of 11 sites. Four of those are complex ions, which we calculated in salts of our own choice. We haven't compared this nucleus's calculated couplings with measured ones.", "Spin–orbit coupling is left out, which can move the gradients at and beside Ir. In our tests it moved some heavy elements' by next to nothing, and Bi's in Bi₂Se₃ by over half."], "caution": "Some of these results are doubtful; see the notes after them.", "values": {"sites": {"Ru": {"isomer_shift_mm_per_s": -0.11, "quadrupole_coupling_mm_per_s": -0.15, "Vzz_1e21_V_per_m2": -1.89, "asymmetry": 0.05, "Vzz_axis": "at 88° to its shortest bond (to Nb)"}}}, "structure": {"cell": {"a": 5.511, "b": 11.025, "c": 3.886}, "sites": [["Nb", "4g", 0.2448, 0.123, 0], ["Ru", "2b", 0, 0, 0.5], ["Ir", "2d", 0, 0.5, 0.5], ["Ir", "4g", 0.2489, 0.3753, 0], ["Ir", "4h", 0.0028, 0.7501, 0.5]], "relaxed_in": "r²SCAN", "starting_structure": "a calculated one from the Alexandria database"}, "ground_state": {"method": "r²SCAN", "program": "dft", "energy_above_hull_meV_per_atom": 0, "magnetic_order": "none"}, "notes_on_the_results": {"notes": ["At Ru, a coarser mesh of k-points changes the quadrupole coupling by 0.01 mm/s.", "By Löwdin's projections, Ru's d orbitals hold 7.29 electrons, and dxy + dx²−y² − (dxz + dyz)/2 − dz² is +0.06, with z along the axis of Vzz. These counts move charge from anions to cations, so they compare only between sites with like neighbours, and to about 0.03 electron. A positive imbalance makes Vzz more positive, but uneven p orbitals, which aren't counted, often outweigh it."]}, "run_times": {"this_property": ["r²SCAN single point with electric field gradients, 2 runs (16 atoms): 14 s (378 k-points) and 35 s (800 k-points) on 16 vCPUs (AMD EPYC).", "r²SCAN single point (16 atoms, 378 k-points): 19 s on 16 vCPUs (AMD EPYC).", "Together these used 18 vCPU-minutes."]}}